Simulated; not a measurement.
{"formula": "Co2MnSi", "space_group": "Fm-3m", "property": "plasma frequency and Fermi velocity", "method": {"name": "r²SCAN", "program": "The DFT code and BoltzTraP2 26.3.1", "known_error": "In our tests on 28 metals, its plasma frequencies missed the measured ones by 13% in the median and were mostly too high, most of all in the magnets Fe and FeSn, at 1.7 and 2.6 times the measured."}, "notes": ["BoltzTraP2 interpolated the bands from 165 irreducible k-points. The sums over the Fermi surface are at 300 K, without spin–orbit coupling. The plasma frequency is Drude's, unscreened. All electrons are taken to have one mean free path λ, which isn't calculated. Correlations that make electrons heavier are left out.", "These are the figures of the magnetic order that is given, and can change much with that order.", "The remaining notes are on the crystal's structure and ground state.", "r²SCAN can give a metal moments that are too large, or that the real one lacks, and can choose the wrong order."], "values": {"plasma_frequency_eV": 4.86, "rms_fermi_velocity_1e5_m_per_s": 6.0, "resistivity_times_mean_free_path_1e-16_ohm_m2": 12.7, "spin_polarisation_of_current_percent": 100}, "structure": {"cell": {"a": 5.584}, "sites": [["Co", "8c", 0.25, 0.25, 0.25], ["Mn", "4a", 0, 0, 0], ["Si", "4b", 0.5, 0.5, 0.5]], "relaxed_in": "r²SCAN", "starting_structure": "a calculated one from the Materials Project"}, "ground_state": {"method": "r²SCAN", "program": "dft", "energy_above_hull_meV_per_atom": 0, "magnetic_order": "ferromagnetic"}, "notes_on_the_results": {"notes": ["The mean plasma frequency is 4.86 eV for the majority spin and 0.00 eV for the minority spin, which add in squares. In these sums the two spins have 0.27 and 0.00 states per eV and atom. With one relaxation time, the current's spin polarisation is 100%, in favour of the majority spin."]}, "run_times": {"this_property": ["r²SCAN single point with band energies, 3 runs (4 atoms, 17×17×17 k-mesh, spin-polarised): from 26 s (bands at 72 k-points) to 35 s (bands at 320 k-points) on 4 vCPUs, summing to 89 s.", "BoltzTraP2, band interpolation and Boltzmann transport, 2 runs (4 atoms, 6 bands): 13 s (72 irreducible k-points) and 13 s (165 irreducible k-points) on 4 vCPUs (AMD EPYC).", "Together these used 7.7 vCPU-minutes."]}}